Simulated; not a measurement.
{"formula": "Mg6NbGa12", "space_group": "R-3", "property": "plasma frequency and Fermi velocity", "method": {"name": "r²SCAN", "program": "The DFT code and BoltzTraP2 26.3.1", "known_error": "In our tests on 28 metals, its plasma frequencies missed the measured ones by 13% in the median and were mostly too high, most of all in the magnets Fe and FeSn, at 1.7 and 2.6 times the measured."}, "notes": ["BoltzTraP2 interpolated the bands from 6702 irreducible k-points. The sums over the Fermi surface are at 300 K, without spin–orbit coupling. The plasma frequency is Drude's, unscreened. All electrons are taken to have one mean free path λ, which isn't calculated. Correlations that make electrons heavier are left out."], "structure": {"cell": {"a": 12.872, "c": 7.07}, "sites": [["Mg", "18f", 0.0304, 0.2701, 0.3495], ["Nb", "3a", 0, 0, 0], ["Ga", "18f", 0.0112, 0.1369, 0.6798], ["Ga", "18f", 0.0732, 0.5601, 0.6648]], "relaxed_in": "r²SCAN", "starting_structure": "a calculated one from the Alexandria database"}, "values": {"plasma_frequency_eV": 4.14, "rms_fermi_velocity_1e5_m_per_s": 5.26, "resistivity_times_mean_free_path_1e-16_ohm_m2": 16.5, "lowest_plasma_frequency_eV": 3.98, "highest_plasma_frequency_eV": 4.45, "resistivity_times_mean_free_path_along_best_axis_1e-16_ohm_m2": 15.0, "resistivity_times_mean_free_path_along_worst_axis_1e-16_ohm_m2": 17.4}, "ground_state": {"method": "r²SCAN", "program": "dft", "energy_above_hull_meV_per_atom": 138, "magnetic_order": "none"}, "notes_on_the_results": {"notes": ["The plasma frequency is 3.98 eV in the ab plane and 4.45 along c, with a root mean square of 4.14. On their own k-mesh, these sums have 0.42 states per eV and atom at the Fermi level.", "The resistivity times λ is 17.4 × 10⁻¹⁶ Ω m² in the ab plane and 15.0 along c, with a harmonic mean of 16.5."]}, "run_times": {"this_property": ["r²SCAN single point with band energies, 15 runs (19 atoms, 135 k-points): from 22 s (bands at 113 k-points) to 2.9 min (bands at 1,676 k-points) on 16 vCPUs, summing to 23 min.", "BoltzTraP2, band interpolation and Boltzmann transport, 5 runs (19 atoms, 9 bands): from 4 s (50 irreducible k-points) to 43 s (2,271 irreducible k-points) on 4 vCPUs (AMD EPYC), summing to 70 s.", "BoltzTraP2, band interpolation and Boltzmann transport (19 atoms, 9 bands, 6,702 irreducible k-points): 2.7 min on 32 vCPUs (AMD EPYC).", "Together these used 7.5 vCPU-hours."]}}